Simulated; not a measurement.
{"formula": "HgOsCl6", "space_group": "C2/c", "property": "magnetic ordering temperature, exchange couplings and magnons", "method": {"name": "r²SCAN+rVV10 fit to collinear orders' energies, with a classical Monte Carlo", "program": "The DFT code and UppASD 6.0.2", "known_error": "On insulators in our tests, it came within a quarter of the measured ordering temperature for 8 of 17, and was mostly too high."}, "notes": ["The couplings are from the energies of collinear orders, with the relaxed crystal held. 14 runs were made, in cells of up to 32 atoms. The k-meshes have 20 to 50 points.", "The magnons are from linear spin-wave theory without anisotropy.", "The Curie–Weiss temperature is much rougher than an ordering temperature, and can have the wrong sign where couplings compete.", "A coupling's neighbours are the number of such pairs that an atom of its first site has, on average.", "With the same couplings, quantum spins S would have mean-field and Curie–Weiss temperatures (S + 1)/S times as large as these classical ones.", "The values leave out spin–orbit coupling.", "The remaining notes are on the crystal's structure and ground state.", "Without a U, the gap in r²SCAN+rVV10 of a compound with moments on an open d shell can be several times too narrow.", "With spin–orbit coupling a gap in r²SCAN+rVV10 is usually too narrow, so it needn't be nearer the real one than the gap without.", "The magnetic orders were compared without spin–orbit coupling, which is strong on Os, and can change which is lowest.", "r²SCAN+rVV10 can choose the wrong magnetic order, or give one to a crystal that really has none."], "caution": "The crystal's structure or ground state is in some doubt; see the notes after the results.", "values": {"neel_temperature_K": 19, "mean_field_temperature_K": 33, "curie_weiss_temperature_K": -35, "model_keeps_the_order": true, "magnon_bandwidth_meV": 11, "fastest_magnon_speed_km_per_s": 6.5, "slowest_magnon_speed_km_per_s": 3.3, "mean_spins_with_what_they_induce_μB": {"Os": 2.0}, "chief_couplings": [{"pair": "Os–Os", "distance_Å": 6.03, "neighbours": 2, "spins": "parallel", "J_meV": 0.27}, {"pair": "Os–Os", "distance_Å": 6.2, "neighbours": 2, "spins": "opposed", "J_meV": -3.42}, {"pair": "Os–Os", "distance_Å": 6.2, "neighbours": 2, "spins": "opposed", "J_meV": 0.27}, {"pair": "Os–Os", "distance_Å": 7.13, "neighbours": 2, "spins": "parallel", "J_meV": -0.51}, {"pair": "Os–Os", "distance_Å": 7.39, "neighbours": 4, "spins": "opposed", "J_meV": -0.62}, {"pair": "Os–Os", "distance_Å": 9.34, "neighbours": 4, "spins": "parallel", "J_meV": 0.08}]}, "structure": {"cell": {"a": 10.838, "b": 6.03, "c": 13.5, "beta": 109.2}, "sites": [["Hg", "4e", 0, 0.5903, 0.25], ["Os", "4c", 0.25, 0.25, 0], ["Cl", "8f", 0.1485, 0.4097, 0.1058], ["Cl", "8f", 0.0514, 0.0952, 0.8961], ["Cl", "8f", 0.2015, 0.56, 0.8892]], "relaxed_in": "r²SCAN+rVV10", "starting_structure": "a calculated one from the Alexandria database"}, "ground_state": {"method": "r²SCAN+rVV10", "program": "dft", "energy_above_hull_meV_per_atom": 21, "magnetic_order": "antiferromagnetic"}, "notes_on_the_results": {"notes": ["They are fitted to E = −Σ J e·e over pairs of unit vectors, so a positive J favours parallel spins. There are 6 couplings, out to 9.3 Å, which take in those of longer bonds. The fit misses the energies by 0.00 meV per spin, where those energies span 8.8 meV per spin.", "All of one atom's couplings add up to: Os +8.61 meV. In such a sum each counts as positive where it favours this order. In the model, parallel spins lie 8.8 meV per spin above this order, with the structure held.", "In the model this order is stable against every small turn, so no spiral, canting or other order lies lower.", "The remaining notes are on the crystal's structure and ground state.", "The crystal's relaxation moved far from the starting structure.", "The ground state's band edges weren't searched for again with spin–orbit coupling, so its gap with that may be too wide.", "By the formula's charges, its Os has four 5d electrons, and in an octahedron spin–orbit coupling usually leaves such an ion with no moment (J = 0). So the real crystal may well have no moments on Os, and no order of them. In our tests K₂OsBr₆ and Ba₂YIrO₆ kept their moments even with the coupling, though both are really non-magnetic (Warzanowski et al., doi:10.1103/PhysRevB.108.125120, 2023; and Hammerath et al., arXiv:1707.06027, 2017)."]}, "run_times": {"this_property": ["r²SCAN+rVV10 single point, 14 runs (spin-polarised): from 12 s (32 atoms, 20 k-points) to 74 s (32 atoms, 30 k-points) on 16 vCPUs (Intel Xeon), summing to 7.5 min.", "UppASD, classical Heisenberg Monte Carlo temperature scan with the model's ground state and spin waves (4 spins and 32 couplings per cell, supercells of some thousands of spins): 15 s on 16 vCPUs (Intel Xeon).", "Together these used 2.1 vCPU-hours."]}}